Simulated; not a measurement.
{"formula": "Ni3Pt2Zn4", "space_group": "C2/m", "property": "optical response and colour of a metal", "method": {"name": "r²SCAN", "program": "dft", "known_error": "In our tests on 21 metals, its reflectance near 633 nm missed the measured one by 4 percentage points in the median, but by 19 to 28 in copper, TiN and AuAl₂, and in an earlier test by 38 in VN."}, "notes": ["The spectrum is that of independent particles, without local fields or spin–orbit coupling. The free electrons' damping isn't calculated, but taken as 0.1 eV. The transitions between bands are smeared by 0.1 eV, and their lifetimes, which would smooth peaks and dips, are left out.", "A reflectance is a flat surface's at normal incidence, and the colour is that of its mirror reflection in daylight. They and ε are means over polarisations. The film is free-standing and has that mean ε, and the sunlight is AM1.5G. The sphere is far smaller than the wavelength, and a value for a range is a mean over photon energy.", "The lowest plasmon is taken as the first energy at which ε₁ rises through zero with an ε₂ under 2, or under 5 if that zero is sharp. The strongest peak of energy loss can lie far higher. Over 8 eV ε₁ often grazes zero, so the plasmon can be many eV wide, and another zero could have counted. Its energy hasn't been tested against measurement."], "structure": {"cell": {"a": 8.058, "b": 3.791, "c": 7.801, "beta": 106.24}, "sites": [["Ni", "2a", 0, 0, 0], ["Ni", "4i", 0.338, 0, 0.4459], ["Pt", "4i", 0.3266, 0, 0.775], ["Zn", "4i", 0.0123, 0, 0.3421], ["Zn", "4i", 0.3374, 0, 0.1121]], "relaxed_in": "r²SCAN", "starting_structure": "a calculated one from the Alexandria database"}, "values": {"unscreened_plasma_energy_of_free_electrons_eV": 5.11, "least_unscreened_plasma_energy_over_polarisations_eV": 4.69, "polarisation_of_plasmon_and_onset": "in the direction in which the crystal conducts best", "lowest_plasmon_eV": 15.03, "interband_onset_eV": null, "reflectance_percent": {"450 nm": 53, "550 nm": 59, "633 nm": 64, "650 nm": 65}, "permittivity_at_633_nm": {"ε1": -9.4, "ε2": 18}, "interband_ε2": {"0.5 eV": 75, "0.75 eV": 48, "1 eV": 37, "1.25 eV": 31, "1.5 eV": 25, "2 eV": 17, "3 eV": 9.9, "5 eV": 6.8}, "plasmonic_quality_−ε1/ε2_at_633_nm": 0.53, "colour_CIELAB": {"L*": 82, "a*": 2, "b*": 6, "C*": 7}, "sunlight_absorbed_by_an_opaque_piece_percent": 34, "daylight_through_a_10_nm_film_percent": 28, "width_of_hyperbolic_range_eV": 0.0, "absorption_of_a_small_sphere_in_water_um2_per_um3": {"400 to 700 nm": 20, "700 to 1350 nm": 4.4}, "mean_interband_ε2_from_800_to_2500_nm": 40}, "ground_state": {"method": "r²SCAN", "program": "dft", "energy_above_hull_meV_per_atom": 60, "magnetic_order": "none"}, "notes_on_the_results": {"notes": ["The free electrons' plasma energy is 5.11 eV (5.8 at 19° from a, 4.7 at 35° from c and 4.7 along b). The plasmon is given for light polarised in the direction in which the crystal conducts best. That polarisation's ε₁ first rises through zero at 12.72 eV, but with an ε₂ of 2.1 that is too damped to count as a plasmon. With such a loss a zero counts only if its width is under a fifth of its energy, and this one's width is 12.50 eV. The lowest zero that is sharp, or has little loss, is the plasmon at 15.03 eV.", "For light polarised in the direction in which the crystal conducts best, the ε₂ of the transitions between bands is already over 1 at 0.3 eV, the lowest energy that is looked at, so no onset is given. A clear window, in which it stays under 1 just above the plasmon, is looked for only where the plasmon lies under 5 eV.", "At 633 nm, depending on the polarisation, the reflectance runs from 63 to 65%, a contrast of 2 points.", "The absorption of a small sphere of it in water has no strong, clear peak between 0.5 and 5 eV, but rises to 62 μm² per μm³ by 5 eV. The sphere's plasmon needs ε₁ near −3.5 and a small ε₂.", "From 3.75 eV to 5.56 eV, ε₁ is negative for one polarisation and positive for another. But to count as hyperbolic it has to be larger in size than ε₂ in both, and no such range is 0.05 eV wide. Within that stretch it comes nearest at 5.24 eV, where ε is −1.4 + 6.2i at 19° from a and 1.3 + 7.4i at 35° from c."]}, "run_times": {"this_property": ["r²SCAN single point with independent-particle optics (9 atoms, 576 k-points, 288-point k-mesh for the optics, 133 bands, k·p interpolation between the k-points): 2.7 min on 4 vCPUs (AMD EPYC)."]}}